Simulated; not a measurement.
{"formula": "FeSn", "space_group": "P6/mmm", "property": "lattice thermal conductivity", "of": {"temperature_K": 600}, "method": {"name": "the phonons' Boltzmann equation with three-phonon, four-phonon and isotope scattering but none by electrons or spins, and wave-like tunnelling between branches, on forces from r²SCAN", "program": "The DFT code, phono3py 4.13 and FourPhonon 1.3, with our own scripts for the force constants", "known_error": "In our test on six metals, against the lattice's part in published calculations that have the electrons' scattering, three came within 15% and three were about 2 to 4 times too high, and four carbides and nitrides that we checked for their high values were 4 to 9 times too high."}, "notes": ["The conductivity is a mean over directions, for the perfect lattice as it is at 0 K, whether or not that survives to this temperature.", "The force constants were fitted to the forces in 92 randomly displaced supercells, without the long-range forces of Born charges, which need a gap.", "The forces are those of the ferromagnetic state that was calculated, at 0 K. Heat that the spins carry is left out, and so is their scattering of phonons. That scattering would lower the lattice's part, above all where the spins are disordered.", "In r²SCAN the crystal has no gap, or one of under 0.1 eV. Heat that electrons carry, which is most of a good metal's, is left out, and so is their scattering of phonons. In our test, InAs, InSb and black phosphorus, whose calculated gaps are under 0.1 eV, came within 13% of their measured conductivities. Cu, TiC and θ-TaN came within 15% of the lattice's part in published calculations that have that scattering, but W was 4 times as high. Al was about 2 to 3.5 times as high as published even without it. TiN, HfN, TaC and NbC, which were checked for their high values, were 4 to 9 times as high as published lattice parts.", "The strongest bonds set the cubic forces' share, which says little of a loosely held atom.", "The carriers' medians are weighted by the heat that each mode carries, and that of the free path needn't be the product of the other two. These medians follow whichever modes still carry the heat, so more scattering can raise them.", "Branches are counted from the lowest at each wavevector.", "The phonons' mesh has 2,535 wavevectors, and a listed mode's share of the heat is that of all its equivalent wavevectors together. The modes nearest Γ also stand for the longer waves that the mesh misses, so their shares, and those of the lowest frequencies, depend on the mesh. The four-phonon rates are sampled at random, so the lifetime and share of a mode that is scattered mostly that way can be far off.", "Tunnelling between branches is in the conductivity, and is left out of the shares of the heat and of the medians. Tunnelling isn't calculated again for any figure in grains, with one isotope or without four-phonon scattering.", "The grains' walls are taken to scatter every phonon.", "The heat capacity and the diffusivity too are the vibrations' alone.", "The supercells' electrons are smeared by 0.2 eV, which weakens any anomaly that comes from the Fermi surface.", "Wavevectors q are in the reciprocal axes of the conventional cell.", "The values leave out spin–orbit coupling.", "The remaining notes are on the crystal's structure and ground state.", "r²SCAN puts the magnetic metals Cr, Fe and Co too low in energy beside many of their compounds, so one that has been made can seem unstable, most of all where that element is among its competing phases. r²SCAN puts grey tin, the reference for Sn, about 0.1 eV per atom too far below white tin, the metal (against the real difference in Mehl et al., arXiv:2010.07168). So a metal's formation energy can be about 0.1 eV too high for each Sn atom, as our fit to measured intermetallics also finds, with a wide scatter. That changes its energy above the hull only where elemental Sn is a competing phase.", "r²SCAN can give a metal moments that are too large, or that the real one lacks, and can choose the wrong order."], "structure": {"cell": {"a": 5.31, "c": 4.515}, "sites": [["Fe", "3f", 0.5, 0, 0], ["Sn", "1a", 0, 0, 0], ["Sn", "2d", "1/3", "2/3", 0.5]], "relaxed_in": "r²SCAN", "starting_structure": "a measured one from the Crystallography Open Database"}, "values": {"conductivity_W_per_m_K": 2.8, "conductivity_by_axis_W_per_m_K": {"a": 2.9, "b": 2.9, "c": 2.8}, "isotopically_pure_conductivity_W_per_m_K": 2.9, "conductivity_in_100_nm_grains_W_per_m_K": 2.3, "lattice_thermal_diffusivity_mm2_per_s": 1.3, "isochoric_heat_capacity_MJ_per_m3_K": 2.22, "heat_carriers": {"median_free_path_nm": 8.1, "median_speed_km_per_s": 2.2, "median_lifetime_ps": 3.6, "percent_of_heat_capacity_that_carries_half_the_heat": 2.5}, "frequency_below_which_heat_is_carried_cm-1": {"50%": 66, "90%": 210}, "percent_of_heat_by_frequency_cm-1": {"0 to 25": 13, "25 to 50": 27, "50 to 75": 12, "75 to 100": 8, "100 to 125": 17, "125 to 150": 7, "150 to 175": 2, "175 to 200": 2, "200 to 225": 5, "225 to 250": 5, "over 250": 1}, "percent_of_heat_by_branch": {"1": 13, "2": 18, "3": 23, "4": 7, "5": 10, "6": 7, "7 to 18": 22}, "modes_that_carry_the_most_heat": [{"branch": 3, "at": "q = (1/13, 0, 0)", "equivalent_wavevectors": 6, "frequency_cm-1": 26, "speed_km_per_s": 4.6, "lifetime_ps": 32, "percent_of_heat": 4.2}, {"branch": 3, "at": "q = (1/13, 0, 1/15)", "equivalent_wavevectors": 12, "frequency_cm-1": 32, "speed_km_per_s": 4.2, "lifetime_ps": 21, "percent_of_heat": 3.8}, {"branch": 2, "at": "q = (1/13, 0, 1/15)", "equivalent_wavevectors": 12, "frequency_cm-1": 22, "speed_km_per_s": 2.9, "lifetime_ps": 30, "percent_of_heat": 2.5}, {"branch": 3, "at": "q = (0, 0, 1/15)", "equivalent_wavevectors": 2, "frequency_cm-1": 23, "speed_km_per_s": 4.5, "lifetime_ps": 49, "percent_of_heat": 2.0}, {"branch": 1, "at": "q = (1/13, 0, 0)", "equivalent_wavevectors": 6, "frequency_cm-1": 13, "speed_km_per_s": 2.3, "lifetime_ps": 57, "percent_of_heat": 1.9}, {"branch": 1, "at": "q = (1/13, 0, 1/15)", "equivalent_wavevectors": 12, "frequency_cm-1": 18, "speed_km_per_s": 2.4, "lifetime_ps": 31, "percent_of_heat": 1.8}, {"branch": 2, "at": "q = (1/13, 0, 0)", "equivalent_wavevectors": 6, "frequency_cm-1": 14, "speed_km_per_s": 2.5, "lifetime_ps": 45, "percent_of_heat": 1.7}, {"branch": 3, "at": "q = (1/13, 1/13, 1/15)", "equivalent_wavevectors": 12, "frequency_cm-1": 48, "speed_km_per_s": 4.1, "lifetime_ps": 9.6, "percent_of_heat": 1.4}], "heat_capacity_weighted_anharmonic_linewidth_percent_of_frequency": 3.4, "cubic_forces_at_classical_thermal_displacements_percent_of_harmonic": 23, "four_phonon_percent_of_heat_carrying_phonons_scattering": 17, "tunnelling_percent_of_conductivity": 5}, "ground_state": {"method": "r²SCAN", "program": "dft", "energy_above_hull_meV_per_atom": 69, "magnetic_order": "ferromagnetic"}, "notes_on_the_results": {"notes": ["The conductivity would be 24% higher without four-phonon scattering, and 1% lower in the relaxation-time approximation.", "Our own correction for the longest sound waves, which phono3py's mesh samples poorly, gives 8% of the conductivity.", "A separate calculation of its harmonic spectrum, by frozen waves, found no imaginary mode at its own wavevectors."]}, "run_times": {"this_property": ["Drawing of randomly displaced supercells: 1 s on 4 vCPUs (AMD EPYC).", "r²SCAN single point, 96 runs (spin-polarised): from 22 s (18 atoms, 60 k-points) to 2.1 min (30 atoms, 112 k-points) on 16 vCPUs, summing to 75 min.", "phono3py and FourPhonon, phonon Boltzmann transport with three-phonon scattering and randomly sampled four-phonon processes, after a fit of force constants to given forces (6 atoms, 2,535 three-phonon q-points): 4.6 min on 16 vCPUs (AMD EPYC).", "Together these used 21 vCPU-hours."]}}